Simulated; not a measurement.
{"formula": "Na4Ga2S5", "space_group": "P2_1/c", "property": "orbital make-up of the electronic states", "method": {"name": "r²SCAN, with Löwdin's projections of the states", "program": "our DFT code", "known_error": "In our tests on 61 crystals, our DFT code and VASP agreed within 0.05 eV on a centre and 1 point on a share nine times in ten, but another choice of orbitals often changes a share by 10 to 60% of itself, and typically moves a centre by 0.1 eV, or by 0.3 for an early metal's d and 0.7 for a metal's p."}, "notes": ["Our DFT code projects the states on free atoms' orbitals, made orthogonal by Löwdin's method, and our own script averages over energy, so counts and shares are approximate.", "A shell's centre is the mean energy of the middle 80% of its filled states, over all its element's atoms, and its marks are the means around their 10% and 90% points. Its count includes its share of the bonds, so a formally empty shell has one too.", "Energies are from the valence-band top, and states are counted down to −17 eV. A shell may have gaps between its marks, so its centre is a mean and needn't be a level. Weight in a distant band can pull a mark far out, and the centre too.", "The shares of the highest filled and the lowest empty state are means over any states that are degenerate with them. Those within 0.3 eV can differ, since a flatter band nearby can outweigh that state.", "The remaining notes are on the crystal's structure and ground state.", "The gap in r²SCAN is typically 20 to 30% too narrow, by our tests."], "caution": "Some of these results are doubtful; see the notes after them.", "structure": {"cell": {"a": 7.966, "b": 6.113, "c": 19.849, "beta": 91.26}, "sites": [["Na", "4e", 0.077, 0.2442, 0.0435], ["Na", "4e", 0.1109, 0.5025, 0.2006], ["Na", "4e", 0.3464, 0.5226, 0.7832], ["Na", "4e", 0.4027, 0.5397, 0.6024], ["Ga", "4e", 0.1661, 0.0672, 0.8658], ["Ga", "4e", 0.3456, 0.5864, 0.9636], ["S", "4e", 0.0914, 0.0227, 0.1728], ["S", "4e", 0.1346, 0.0702, 0.4024], ["S", "4e", 0.2576, 0.5635, 0.4706], ["S", "4e", 0.3684, 0.014, 0.7928], ["S", "4e", 0.3892, 0.0242, 0.5745]], "relaxed_in": "r²SCAN", "starting_structure": "a calculated one from the Materials Project"}, "values": {"filled_shells": {"Ga 4s": {"electrons_per_atom": 0.9, "centre_eV": -7.32, "lower_mark_eV": -13.0, "upper_mark_eV": -4.3}, "Ga 4p": {"electrons_per_atom": 1.7, "centre_eV": null, "lower_mark_eV": null, "upper_mark_eV": -1.8}, "S 3p": {"electrons_per_atom": 4.9, "centre_eV": -1.65, "lower_mark_eV": -4.3, "upper_mark_eV": -0.4}}, "shares_within_0.3_eV_of_the_valence_band_top_percent": {"S 3p": 97, "Ga 4p": 1, "the rest": 3}, "shares_within_0.3_eV_of_the_conduction_band_bottom_percent": {"Ga 4s": 21, "S 3p": 18, "Ga 4p": 1, "the rest": 59}, "shares_of_the_highest_filled_state_percent": {"S 3p": 97, "Ga 4p": 1, "the rest": 2}, "shares_of_the_lowest_empty_state_percent": {"Ga 4s": 16, "S 3p": 11, "the rest": 72}}, "ground_state": {"method": "r²SCAN", "program": "our DFT code", "energy_above_hull_meV_per_atom": 0, "magnetic_order": "none"}, "notes_on_the_results": {"notes": ["Part of Ga 4p lies far down, among the s bands, which pull its lower mark down to −12.2 eV, and can pull its centre too, which comes out at −5.74 eV, so neither is given as a value.", "The rest of the states lies in shells that aren't named, such as most elements' outer s, or in no orbital, as between the atoms. At the conduction-band bottom it is so large that the named shells are a poor description. Most metals' empty p shells aren't projected on, so their neighbours' counts and shares take in part of that weight."]}, "run_times": {"this_property": ["Our DFT code, r²SCAN single point with density of states (44 atoms, 48 k-points, 189-point k-mesh for the density of states): 87 s on 16 vCPUs (AMD EPYC)."]}}